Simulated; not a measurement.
{"formula": "Ti2PdAu2", "space_group": "Cmcm", "property": "orbital make-up of the electronic states", "method": {"name": "r²SCAN, with Löwdin's projections of the states", "program": "our DFT code", "known_error": "In our tests on 61 crystals, our DFT code and VASP agreed within 0.05 eV on a centre and 1 point on a share nine times in ten, but another choice of orbitals often changes a share by 10 to 60% of itself, and typically moves a centre by 0.1 eV, or by 0.3 for an early metal's d and 0.7 for a metal's p."}, "notes": ["Our DFT code projects the states on free atoms' orbitals, made orthogonal by Löwdin's method, and our own script averages over energy, so counts and shares are approximate.", "A shell's centre is the mean energy of the middle 80% of its filled states, over all its element's atoms, and its marks are the means around their 10% and 90% points. Its count includes its share of the bonds, so a formally empty shell has one too.", "Energies are from the Fermi level, and states are counted down to −12 eV, or −17 for Ti 3d. A shell may have gaps between its marks, so its centre is a mean and needn't be a level. Weight in a distant band can pull a mark far out, and the centre too.", "Densities of states are of both spins, and are converged to about 5%, except beside narrow peaks and in dips. Those at the Fermi level are averaged over about 0.1 eV, so beside a steep edge they take in its tail.", "The rest of the states lies in shells that aren't named, such as most elements' outer s, or in no orbital, as between the atoms. Most metals' empty p shells aren't projected on, so their neighbours' counts and shares take in part of that weight.", "These states are calculated without spin–orbit coupling, which would split Au 5d.", "The remaining notes are on the crystal's structure and ground state.", "r²SCAN can give a metal moments that are too large, or that the real one lacks, and can choose the wrong order."], "values": {"filled_shells": {"Ti 3d": {"electrons_per_atom": 2.8, "centre_eV": -1.77, "lower_mark_eV": -5.3, "upper_mark_eV": -0.2}, "Pd 4d": {"electrons_per_atom": 9.2, "centre_eV": -3.57, "lower_mark_eV": -5.0, "upper_mark_eV": -2.2}, "Au 5d": {"electrons_per_atom": 9.6, "centre_eV": -5.09, "lower_mark_eV": -6.6, "upper_mark_eV": -3.2}}, "states_at_the_fermi_level_per_eV_per_atom": 0.55, "mean_states_per_eV_per_atom_in_ranges_from_the_fermi_level": {"−1.5 to 0 eV": 0.69, "−0.3 to 0 eV": 0.8, "0 to 0.3 eV": 0.62, "0 to 1.5 eV": 0.86}, "shares_at_the_fermi_level_percent": {"Ti 3d": 66, "Pd 4d": 7, "Au 5d": 5, "the rest": 22}, "states_at_the_fermi_level_per_eV_per_atom_of_its_element": {"Ti 3d": 0.91, "Pd 4d": 0.19, "Au 5d": 0.063}}, "structure": {"cell": {"a": 14.396, "b": 4.85, "c": 4.704}, "sites": [["Ti", "8g", 0.0985, 0.2036, 0.25], ["Pd", "4c", 0, 0.686, 0.25], ["Au", "8g", 0.1948, 0.7009, 0.25]], "relaxed_in": "r²SCAN", "starting_structure": "a calculated one, made by putting other elements into a structure from the Materials Project or the Crystallography Open Database and relaxing it with the learned potential PET-OMat"}, "ground_state": {"method": "r²SCAN", "program": "our DFT code", "energy_above_hull_meV_per_atom": 67, "magnetic_order": "antiferromagnetic"}, "notes_on_the_results": {"notes": ["Within 1.5 eV of the Fermi level the density of states, per eV and atom and averaged over about 0.1 eV, is highest (1.64) at +1.40 eV. Within 1.5 eV of the Fermi level it is lowest (0.40) at −1.15 eV."]}, "run_times": {"this_property": ["Our DFT code, r²SCAN single point with density of states (20 atoms, 192 k-points, 980-point k-mesh for the density of states, spin-polarised): 2.9 min on 16 vCPUs (Intel Xeon)."]}}